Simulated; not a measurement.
{"formula": "Ce2CrIrP2O2", "space_group": "P-4m2", "property": "electric field gradients and quadrupole couplings", "method": {"name": "r²SCAN", "program": "dft", "known_error": "These runs use the DFT code's usual PAW data, as the ground state did."}, "notes": ["The gradients are for atoms at rest. Vzz is the tensor's principal value of largest size. A coupling is the size of eQVzz/h, for the isotope's tabulated quadrupole moment Q (Stone, IAEA, INDC(NDS)-0833, 2021). A site's number counts its element's sites in the structure's order.", "Spin–orbit coupling is left out, which can move the gradients at and beside Ce and Ir. In our tests it moved some heavy elements' by next to nothing, and Bi's in Bi₂Se₃ by over half.", "The gradients are those of the magnetic state, whose order, uneven filling of the orbitals or slight distortion can give a site a gradient or an asymmetry that the structure's symmetry forbids. Where it makes a site's atoms differ, the largest is given. An NQR line leaves out the hyperfine field of that order, which would split it.", "The remaining notes are on the crystal's structure and ground state.", "r²SCAN leaves the 4f electron of trivalent Ce at the Fermi level, which can make an insulator a metal. A partly filled 4f shell has several states in r²SCAN, and a calculation can end in one that is up to 0.1 eV per atom above the lowest.", "r²SCAN can give a metal moments that are too large, or that the real one lacks, and can choose the wrong order."], "caution": "Some of these results are doubtful; see the notes after them.", "structure": {"cell": {"a": 3.933, "c": 8.377}, "sites": [["Ce", "2g", 0, 0.5, 0.3511], ["Cr", "1a", 0, 0, 0], ["Ir", "1b", 0.5, 0.5, 0], ["P", "2g", 0, 0.5, 0.8431], ["O", "1c", 0.5, 0.5, 0.5], ["O", "1d", 0, 0, 0.5]], "relaxed_in": "r²SCAN", "starting_structure": "a calculated one from the Open Quantum Materials Database"}, "values": {"sites": {"Ce": {"Vzz_1e21_V_per_m2": null}, "Cr": {"Vzz_1e21_V_per_m2": 2.02, "asymmetry": 0.0, "isotope": "53Cr", "quadrupole_coupling_size_MHz": 7.34, "highest_NQR_line_MHz": 3.67}, "Ir": {"Vzz_1e21_V_per_m2": 10.4, "asymmetry": 0.0, "Vzz_axis": "along c", "isotope": "191Ir", "quadrupole_coupling_size_MHz": 206, "highest_NQR_line_MHz": 103}, "P": {"Vzz_1e21_V_per_m2": 3.87, "asymmetry": 0.16}, "O1": {"Vzz_1e21_V_per_m2": 0.82, "asymmetry": 0.0, "isotope": "17O", "quadrupole_coupling_size_MHz": 0.507, "highest_NQR_line_MHz": 0.152}, "O2": {"Vzz_1e21_V_per_m2": 0.67, "asymmetry": 0.0, "isotope": "17O", "quadrupole_coupling_size_MHz": 0.416, "highest_NQR_line_MHz": 0.125}}}, "ground_state": {"method": "r²SCAN", "program": "dft", "energy_above_hull_meV_per_atom": 0, "magnetic_order": "ferromagnetic"}, "notes_on_the_results": {"notes": ["In 10²¹ V/m², Vzz comes out as +1.95 (asymmetry 0.45) at Ce. That isn't given as a value, since the f shell may be partly filled, and this calculation can't be relied on for which of its orbitals are filled.", "By Löwdin's projections in the DFT code, Ir's d orbitals hold 8.06 electrons, and dxy + dx²−y² − (dxz + dyz)/2 − dz² is −0.07, with z along the axis of Vzz. These counts move charge from anions to cations, so they compare only between sites with like neighbours, and to about 0.03 electron. A positive imbalance makes Vzz more positive, but uneven p orbitals, which aren't counted, often outweigh it.", "The gradient at Ir is less sure than the known error says.", "At Cr, P, O1 and O2, a coarser mesh of k-points may change the gradient by up to a quarter, or by 0.04 × 10²¹ V/m² where it is small."]}, "run_times": {"this_property": ["r²SCAN single point with electric field gradients (8 atoms, 3,072 k-points, spin-polarised): 10 min on 4 vCPUs (Intel Xeon).", "r²SCAN single point with electric field gradients on a coarser k-mesh as a check (8 atoms, 1,440 k-points, spin-polarised): 5.5 min on 4 vCPUs (Intel Xeon).", "r²SCAN single point (8 atoms, 648 k-points, spin-polarised): 5.8 min on 4 vCPUs (Intel Xeon).", "Together these used 87 vCPU-minutes."]}}